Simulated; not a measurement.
{"material": "NbO on AlN(0001)", "family": "contacts to nitride semiconductors", "design": {"semiconductor": "AlN", "face": "(0001)", "contact": "NbO"}, "name": "NbO on AlN(0001)", "semiconductor": "AlN", "semiconductor_face": "(0001)", "contact": "NbO", "contact_structure": "relaxed from COD 1010410", "contact_space_group": "Pm-3m", "spin": "none, so any magnetic order is left out", "terminating_element": null, "segregated_element": null, "method": "Periodic cells of alternating semiconductor and contact, each with two interfaces and its own orientation of the contact, which takes the strain. The learned potential PET-MAD chose each cell's endings and arrangement. Our DFT code then relaxed all but the semiconductor's middle in r²SCAN (PAW, 480 eV). A barrier joins r²SCAN's Fermi level to the bulk's HSE06 band edges through the electrostatic potential in that middle, with spin–orbit coupling in the valence edge. It is the named face's, and the interface energy is the mean of that face's and the opposite one's. The interface energy is against the bulk semiconductor and the strained contact, whose strain energy is the learned potential's, at the chemical potentials given, which are in the middle of any range that is left free, and against the pure element for any added atoms. That with no reservoir has each cell at the potentials that favour it least, of those that the two crystals allow. A relaxation has settled once its forces are under 0.12 eV/Å and the next step promises under 0.03 eV, or once they are under 0.35 eV/Å and two steps have gained under 0.03 eV.", "check_against_measurements": {"summary": "This method failed its comparison with measurements on such contacts. Against published electron barriers of 13 contacts on GaN and AlN, it was 1.16 eV off (root mean square), though studies of n-type and p-type layers differ by more than that among themselves. Within one study, the difference between two contacts was 1.00 eV off, which is worse than the 0.42 eV of predicting none. AlGaN₂, BN, most compounds and interface energies are unchecked. That comparison came before the search was made to favour stoichiometric faces, and a rerun of most of its cases was still worse than predicting none. The calculated gaps of GaN and AlN are 3.15 and 5.61 eV, against a measured 3.43 (Liu et al., MRS Proceedings) and 6.02 (Physical Review B 82, 075208, 2010). So these values are this method's, and aren't known to be a real contact's.", "properties": {}}, "notes": ["on this polar face the barrier is rough, as the potential's slope in the semiconductor's middle is followed in a straight line to the face", "every interface is clean and at 0 K; the search lets the outer 3 to 4 Å of each crystal mix, which for a reactive metal can take up most or all of the contact, as that may be only 11 Å thick", "the search is short and can miss the lowest arrangement, and the barriers have no image lowering or band bending", "the k-mesh is shifted to leave out the zone's centre, so states at a band's very edge aren't sampled; a negative barrier means that the Fermi level lies in the band, and its size is rough", "VASP supplied the band edges' small steps from the k-mesh to the true extrema, and the spin–orbit shift", "in choosing the cells, any more or less N than a stoichiometric face has was priced at whichever end of the semiconductor's range of chemical potentials favours it least", "the search could add or remove outer atoms, so the element that meets the contact needn't be the one that usually ends this face"], "caution": "Some of these results are doubtful; see the notes after them.", "electron_barrier_eV": 2.1, "hole_barrier_eV": 3.5, "hse06_band_gap_eV": 5.61, "interface_energy_J_per_m2": -1.17, "interface_energy_with_no_reservoir_J_per_m2": 0.96, "values_are": "means over the cells", "cells_without_a_result": 0, "barrier_standard_error_eV": 0.27, "barrier_standard_error_is": "from the 0.27 eV by which such a contact's cells usually scatter", "chemical_potentials_against_the_elements_eV": {"Al": -1.63, "N": -1.63, "Nb": -2.22, "O": -2.22}, "cells": [{"contact_face": "(111)", "contact_strains_percent": [4.2, 4.2], "area_angstrom2": 33.4, "formula": "Al36N36Nb16O20", "electron_barrier_eV": 2.1, "hole_barrier_eV": 3.5, "interface_energy_J_per_m2": -1.17, "rough_electron_barrier_at_the_opposite_face_eV": 3.27, "k_mesh": [6, 6, 1], "largest_force_eV_per_angstrom": 0.099, "relaxation_settled": true, "thickest_mixed_layer_angstrom": 0.0, "contact_atoms": 36, "contact_atoms_over_3.6_angstrom_from_the_semiconductors": 24, "structure_from_the_learned_potential": {"lattice_angstrom": [[6.212, 0.0, 0.0], [-3.106, 5.38, 0.0], [3.106, -1.78, 36.481]], "species": ["Nb", "Nb", "Nb", "O", "O", "O", "O", "Nb", "N", "N", "N", "N", "Al", "Al", "Al", "Al", "N", "N", "N", "N", "Al", "Al", "Al", "Al", "N", "N", "N", "N", "Al", "Al", "Al", "Al", "N", "N", "N", "N", "Al", "Al", "Al", "Al", "N", "N", "N", "N", "Al", "Al", "Al", "Al", "N", "N", "N", "N", "Al", "Al", "Al", "Al", "N", "N", "N", "N", "Al", "Al", "Al", "Al", "N", "N", "N", "N", "Al", "Al", "Al", "Al", "N", "N", "N", "N", "Al", "Al", "Al", "Al", "O", "O", "O", "O", "Nb", "Nb", "Nb", "O", "O", "O", "Nb", "Nb", "Nb", "O", "O", "O", "Nb", "Nb", "Nb", "O", "O", "O", "Nb", "Nb", "Nb", "O", "O", "O"], "cartesian_positions_angstrom": [[0.0, 3.711, -13.82], [4.546, 0.83, -13.823], [1.663, 0.83, -13.822], [-0.005, 1.794, -12.865], [1.609, 4.448, -12.782], [-1.611, 4.449, -12.783], [3.105, 1.855, -12.781], [3.105, 3.584, -11.558], [3.106, 5.252, -10.339], [1.66, 2.749, -10.337], [4.55, 2.749, -10.338], [-0.0, 5.377, -10.054], [-0.002, 1.79, -9.924], [-1.477, 4.523, -9.569], [1.476, 4.523, -9.57], [3.104, 1.703, -9.568], [0.001, 1.792, -7.91], [-1.57, 4.472, -7.71], [1.569, 4.472, -7.711], [3.105, 1.811, -7.71], [1.536, 2.679, -7.17], [-0.0, 0.019, -7.171], [-1.536, 2.678, -7.171], [0.0, 5.378, -7.169], [0.0, 0.012, -5.275], [-1.542, 2.682, -5.276], [3.106, -0.001, -5.272], [1.542, 2.682, -5.274], [1.551, 4.483, -4.686], [3.106, 1.79, -4.686], [-1.552, 4.483, -4.686], [-0.001, 1.792, -4.663], [1.553, 4.483, -2.781], [3.106, 1.793, -2.781], [-1.553, 4.483, -2.781], [0.0, 1.793, -2.781], [0.0, 0.0, -2.193], [-1.553, 2.69, -2.193], [3.106, 0.0, -2.193], [1.553, 2.69, -2.193], [0.0, 0.0, -0.294], [-1.553, 2.69, -0.294], [3.106, 0.0, -0.294], [1.553, 2.69, -0.294], [1.553, 4.483, 0.294], [3.106, 1.793, 0.294], [-1.553, 4.483, 0.294], [0.0, 1.793, 0.294], [1.553, 4.483, 2.193], [3.106, 1.793, 2.193], [-1.553, 4.483, 2.193], [0.0, 1.793, 2.193], [0.0, 0.0, 2.781], [-1.553, 2.69, 2.781], [3.106, 0.0, 2.781], [1.553, 2.69, 2.781], [-0.0, -0.0, 4.688], [-1.553, 2.69, 4.688], [3.106, 0.0, 4.689], [1.553, 2.69, 4.688], [1.553, 4.483, 5.267], [3.106, 1.793, 5.267], [-1.553, 4.483, 5.267], [-0.0, 1.794, 5.264], [0.0, 1.794, 7.17], [3.106, 1.793, 7.18], [1.552, 4.485, 7.18], [-1.552, 4.485, 7.18], [-1.549, 2.689, 7.745], [0.0, 0.006, 7.745], [1.55, 2.69, 7.745], [3.106, 0.002, 7.751], [-1.545, 2.687, 9.655], [0.0, 0.01, 9.655], [1.546, 2.687, 9.655], [3.106, 0.002, 9.677], [1.556, 4.484, 10.2], [-1.555, 4.484, 10.201], [3.106, 1.799, 10.202], [0.001, 1.796, 10.223], [1.679, 4.415, 12.007], [-1.679, 4.413, 12.008], [3.108, 1.944, 12.008], [0.002, 1.796, 12.06], [3.107, 5.225, 13.219], [1.694, 2.774, 13.219], [4.526, 2.772, 13.219], [1.554, 0.899, 14.375], [-0.002, 3.597, 14.375], [4.655, 0.899, 14.375], [1.643, 4.437, 15.484], [-1.641, 4.439, 15.482], [3.108, 1.902, 15.485], [4.649, 2.701, 16.754], [1.559, 2.7, 16.752], [-0.0, 0.003, 16.751], [1.464, 0.956, 17.962], [4.751, 0.958, 17.961], [0.001, 3.488, 17.965], [1.531, 4.501, 19.076], [-1.539, 4.5, 19.072], [3.104, 1.784, 19.072], [-1.618, 2.736, 20.334], [1.621, 2.738, 20.335], [3.105, 5.31, 20.336], [1.54, 0.91, 21.417], [4.666, 0.911, 21.416], [-0.002, 3.586, 21.418]]}, "structure_relaxed_in_r2scan": {"lattice_angstrom": [[6.212, 0.0, 0.0], [-3.106, 5.38, 0.0], [3.101, -1.787, 36.415]], "species": ["Nb", "Nb", "Nb", "O", "O", "O", "O", "Nb", "N", "N", "N", "N", "Al", "Al", "Al", "Al", "N", "N", "N", "N", "Al", "Al", "Al", "Al", "N", "N", "N", "N", "Al", "Al", "Al", "Al", "N", "N", "N", "N", "Al", "Al", "Al", "Al", "N", "N", "N", "N", "Al", "Al", "Al", "Al", "N", "N", "N", "N", "Al", "Al", "Al", "Al", "N", "N", "N", "N", "Al", "Al", "Al", "Al", "N", "N", "N", "N", "Al", "Al", "Al", "Al", "N", "N", "N", "N", "Al", "Al", "Al", "Al", "O", "O", "O", "O", "Nb", "Nb", "Nb", "O", "O", "O", "Nb", "Nb", "Nb", "O", "O", "O", "Nb", "Nb", "Nb", "O", "O", "O", "Nb", "Nb", "Nb", "O", "O", "O"], "cartesian_positions_angstrom": [[-0.0, 3.705, -13.783], [4.556, 0.838, -13.784], [1.655, 0.838, -13.786], [-0.001, 1.794, -12.822], [1.619, 4.444, -12.744], [-1.621, 4.445, -12.744], [3.105, 1.871, -12.744], [3.107, 3.585, -11.58], [3.106, 5.252, -10.311], [1.664, 2.753, -10.31], [4.548, 2.754, -10.312], [-0.0, 5.379, -10.035], [0.0, 1.793, -9.945], [-1.484, 4.523, -9.562], [1.484, 4.523, -9.563], [3.106, 1.713, -9.562], [0.001, 1.793, -7.892], [-1.568, 4.474, -7.693], [1.568, 4.474, -7.694], [3.106, 1.811, -7.693], [1.535, 2.68, -7.172], [-0.0, 0.021, -7.173], [-1.534, 2.679, -7.173], [0.0, 5.38, -7.17], [0.0, 0.013, -5.268], [-1.542, 2.683, -5.268], [3.106, -0.0, -5.263], [1.542, 2.683, -5.267], [1.552, 4.484, -4.692], [3.106, 1.792, -4.691], [-1.552, 4.484, -4.691], [-0.0, 1.793, -4.668], [1.553, 4.483, -2.781], [3.106, 1.793, -2.781], [-1.553, 4.483, -2.781], [0.0, 1.793, -2.781], [0.0, 0.0, -2.193], [-1.553, 2.69, -2.193], [3.106, 0.0, -2.193], [1.553, 2.69, -2.193], [0.0, 0.0, -0.294], [-1.553, 2.69, -0.294], [3.106, 0.0, -0.294], [1.553, 2.69, -0.294], [1.553, 4.483, 0.294], [3.106, 1.793, 0.294], [-1.553, 4.483, 0.294], [0.0, 1.793, 0.294], [1.553, 4.483, 2.193], [3.106, 1.793, 2.193], [-1.553, 4.483, 2.193], [0.0, 1.793, 2.193], [0.0, 0.0, 2.781], [-1.553, 2.69, 2.781], [3.106, 0.0, 2.781], [1.553, 2.69, 2.781], [0.0, -0.0, 4.684], [-1.554, 2.69, 4.684], [3.106, 0.0, 4.685], [1.554, 2.69, 4.684], [1.553, 4.483, 5.27], [3.106, 1.793, 5.27], [-1.553, 4.483, 5.27], [0.0, 1.794, 5.266], [0.0, 1.794, 7.166], [3.106, 1.792, 7.177], [1.552, 4.484, 7.177], [-1.552, 4.484, 7.177], [-1.549, 2.688, 7.755], [0.0, 0.004, 7.755], [1.55, 2.688, 7.754], [3.106, 0.001, 7.763], [-1.546, 2.687, 9.658], [0.0, 0.008, 9.657], [1.547, 2.687, 9.657], [3.106, 0.001, 9.68], [1.557, 4.482, 10.224], [-1.557, 4.481, 10.225], [3.106, 1.799, 10.225], [0.001, 1.794, 10.246], [1.677, 4.413, 12.007], [-1.678, 4.412, 12.009], [3.107, 1.94, 12.009], [0.002, 1.793, 12.06], [3.105, 5.233, 13.223], [1.681, 2.766, 13.223], [4.534, 2.764, 13.224], [1.562, 0.893, 14.365], [-0.0, 3.599, 14.365], [4.65, 0.893, 14.365], [1.629, 4.441, 15.489], [-1.631, 4.44, 15.486], [3.107, 1.886, 15.487], [4.649, 2.697, 16.729], [1.56, 2.697, 16.726], [-0.001, -0.006, 16.726], [1.476, 0.943, 17.931], [4.739, 0.946, 17.937], [0.0, 3.496, 17.938], [1.535, 4.496, 19.061], [-1.538, 4.496, 19.066], [3.104, 1.778, 19.066], [-1.626, 2.735, 20.312], [1.621, 2.735, 20.309], [3.104, 5.302, 20.309], [1.54, 0.906, 21.404], [4.665, 0.908, 21.407], [-0.004, 3.58, 21.407]]}}], "notes_on_the_results": {"notes": ["a negative interface energy may mean that the two crystals gain by reacting, or may come from where a free chemical potential was put in its range. The barrier is that of the arrangements found, and another search could give a different one", "the search could add or remove atoms at the chemical potentials given, as if from a reservoir, and the interface energy includes what that gained; had the two crystals been their only source, with pure elements left over, the same cells would give 0.96 J/m², or less if those elements reacted in turn"]}, "run_times": ["structure search with the learned potential PET-MAD (108 atoms): 596 s on 16 vCPUs (AMD EPYC).", "r²SCAN relaxation in our DFT code (108 atoms): 171 s on 16 vCPUs (AMD EPYC).", "r²SCAN single point in our DFT code (108 atoms): 168 s on 16 vCPUs (AMD EPYC)."]}